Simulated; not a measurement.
{"formula": "Sr2BiGaO6", "space_group": "I4/m", "property": "dielectric response", "method": {"name": "r²SCAN perturbation theory, at 0 K", "program": "dft", "known_error": "In our tests of r²SCAN on salts of Pb or Bi, without spin–orbit coupling, no electronic permittivity under 10 was compared with a measurement."}, "notes": ["The indices and the reflectance, at normal incidence, hold well below the gap and above the vibrations, and the polarisability is by Clausius and Mossotti's relation. A single permittivity is a mean over directions, and the single index and the reflectance follow from the mean electronic permittivity. The principal indices are listed lowest first, and the birefringence is their spread.", "Tensors have x along a and y in the plane of a and b, and a Born tensor is that of the atom at its site's listed position, with a row for each direction of the field. An element's sites are numbered in the structure's order.", "The listed frequencies are harmonic, at Γ and transverse, with each degenerate set given once, and a negative one is imaginary. Stability away from Γ wasn't calculated."], "caution": "Some of these results are doubtful; see the notes after them.", "values": {"static_permittivity": null, "electronic_permittivity": 5.09, "ionic_permittivity": null, "refractive_index": 2.26, "principal_refractive_indices": [2.253, 2.259, 2.259], "birefringence": 0.006, "reflectance_below_the_gap": 0.149, "electronic_polarisability_Å3_per_formula_unit": 17.9, "static_permittivity_tensor": null, "electronic_permittivity_tensor": [[5.1, 0, 0], [0, 5.1, 0], [0, 0, 5.07]], "born_charges_e": [{"site": "Sr", "mean": 2.51, "tensor": [[2.44, 0.06, 0], [-0.06, 2.44, 0], [0, 0, 2.67]]}, {"site": "Bi", "mean": 4.53, "tensor": [[4.52, 0.7, 0], [-0.7, 4.52, 0], [0, 0, 4.56]]}, {"site": "Ga", "mean": 4.13, "tensor": [[4.02, -0.73, 0], [0.73, 4.02, 0], [0, 0, 4.34]]}, {"site": "O1", "mean": -2.28, "tensor": [[-1.69, 0.02, 0], [-0.02, -1.69, 0], [0, 0, -3.47]]}, {"site": "O2", "mean": -2.28, "tensor": [[-2.61, -0.73, 0], [-0.67, -2.41, 0], [0, 0, -1.82]]}], "infrared_active_frequencies_cm-1": [129, 160, 210, 217, 235, 261, 286, 572, 589], "permittivity_that_each_adds": null, "other_optical_frequencies_cm-1": [-56, 143, 150, 239, 273, 359, 384, 431, 455, 698], "highest_polar_longitudinal_frequency_cm-1": 669}, "structure": {"cell": {"a": 5.623, "c": 8.225}, "sites": [["Sr", "4d", 0, 0.5, 0.25], ["Bi", "2a", 0, 0, 0], ["Ga", "2b", 0, 0, 0.5], ["O", "4e", 0, 0, 0.2544], ["O", "8h", 0.2058, 0.3096, 0]], "relaxed_in": "r²SCAN", "starting_structure": "a calculated one from the Alexandria database"}, "ground_state": {"method": "r²SCAN", "program": "dft", "energy_above_hull_meV_per_atom": 22, "magnetic_order": "none"}, "notes_on_the_results": {"notes": ["The least direct gap is only 1.01 eV in r²SCAN, whose gaps are usually too narrow, and spin–orbit coupling is left out, so the electronic permittivity and the figures that follow from it may be far off.", "The static permittivity is too unsure to count as a result. A vibration at Γ is imaginary, at 56i cm⁻¹, so in r²SCAN the crystal would distort, unless zero-point motion or heat holds it. The ions' response holds only at a minimum. As calculated, the static permittivity would be 21.1 in the plane of a and b and 20.3 along c, with a mean of 20.9.", "The lowest optical vibration's kinetic energy is 90% O and 10% Sr, and the highest one's 100% O.", "By site, the lowest vibration's kinetic energy is 55% O1, 35% O2 and 10% Sr.", "The structure's symmetry forbids piezoelectricity.", "The remaining notes are on the crystal's structure and ground state.", "At its size, the gap in r²SCAN is typically 20 to 40% too narrow, by our tests, and can be under half the real one."]}, "run_times": {"this_property": ["r²SCAN DFPT Γ-point phonons, permittivity and Born charges with their ground state (10 atoms, 6×6×6 k-mesh, further k-points of its own for the field's response): 40 s on 16 vCPUs (AMD EPYC)."]}}